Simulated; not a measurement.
{"material": "amorphous SiO₂/largely crystalline HfO₂ with an oxide layer of 50% Bi and 50% La", "family": "dipole layers between amorphous silica and largely crystalline hafnia", "design": {"dopant": "La", "codopant": "Bi", "share": 50}, "added_cations_1e14_per_cm2": {"Bi": 3.63, "La": 3.63}, "method": "Learned potentials made this structure. NEP89 quenched the two films, and PET-MAD relaxed them, and then, with every mass set to 25 u, melted the middle of the stack at 5000 K, held it at 3200 K for 4.5 ps, cooled it to 1400 K in 9 ps and then to 100 K, and relaxed it. r²SCAN at 500 eV (PAW, Γ point, dipole correction) then relaxed it for up to 12 steps, towards 0.12 eV/Å. Atoms tagged 0 stayed where the potentials put them, and those tagged 2 moved as one body. The undoped stacks' and crystalline oxides' values were calculated beforehand in the DFT code, with the same PAW files. A threshold shift is the vacuum step of a blank, which is the same stack with a layer of HfO₂, less this stack's.", "check_against_measurements": "This method missed its check: for six elements, differences between mean shifts were 0.32 V off, where 0.25 was allowed and predicting no change gives 0.44. That supports a large change's direction, and not its size. The other quantities are unchecked. No measured shift was compared for Bi.", "limits": "There is no silicon channel, gate metal or fixed charge, and the layer was put at the interface by hand. The potentials have no explicit long-range electrostatics. PET-MAD's energies favour large dipoles more than r²SCAN's do, so it probably exaggerates differences between layers. The slab's free faces can set its gap. The melt's height is fixed by an assumed volume for each oxide, which the added thickness mostly repeats.", "note": "This is one small glass. Its step scatters from glass to glass by 0.6 to 1.2 V, depending on the layer, so only the mean of many is a prediction. A state's shares are as the DFT code divides it among the atoms, and another division would give other shares.", "zero_of_the_shifts": "The blank only adds HfO₂ to HfO₂, which should shift nothing, yet its vacuum step lies 0.26 ± 0.05 V from that of the stack with no layer, for an unknown cause. So the zero of these shifts is unsure by about that much, and those from the blank were mostly more negative than the measured ones.", "threshold_shift_of_all_cells_V": {"mean": -0.727, "standard_error": 0.077, "cells": 128, "mean_from_the_stack_with_no_layer": -0.463}, "r2SCAN": {"vacuum_step_hafnia_less_silica_eV": -1.806, "slab_gap_eV": 3.746, "highest_filled_state_shares": {"Si": 0.02, "O": 0.8, "Hf": 0.02, "Bi": 0.15, "La": 0.01}, "lowest_empty_state_shares": {"Si": 0.0, "O": 0.4, "Hf": 0.25, "Bi": 0.15, "La": 0.19}, "threshold_shift_V": -0.286, "largest_force_left_eV_per_angstrom": 2.669, "dopants": {"Bi": {"effective_coordination_number": 3.91, "oxygen_bond_angstrom": 2.196, "share_of_its_oxygens_on_Si": 0.47, "share_of_its_oxygens_on_Hf": 0.4}, "La": {"effective_coordination_number": 5.44, "oxygen_bond_angstrom": 2.413, "share_of_its_oxygens_on_Si": 0.3, "share_of_its_oxygens_on_Hf": 0.7}}, "Si_O_Si_bridges": 42, "oxygens_on_one_Si": 12, "O_O_bonds": 0}, "structure_from_the_learned_potentials": {"cell_angstrom": [10.5, 10.5, 30.0], "elements": "Si O Si Si Si O O O O Si O O Si O O O O O Si O O Si O O Si Si O Si O Si O O O O Si O O Si O Si O O O Si Si O Si Si Si O Si O O O Si O O O O O O O O Si O O O O O Si O O O Hf Hf Hf Hf Hf Hf O Hf O Hf O O O O O Hf Hf O O O O Hf O O O Hf O O O O O Hf O O O O Hf Hf Hf Hf O O O O O O O O Hf O Hf O O O Hf O O O O Hf O O O O Hf O Hf O O Hf O Bi O La O La Bi O La O O La O O Bi O O Bi O O O", "tags": "11110110001110111110001100100110001001000111100100111100011001000011011112122121111121212221122221111212121121221211221111211221112211222222122211111111111111111111", "positions_angstrom": [[8.284, 9.172, 12.144], [9.598, 10.03, 12.64], [4.844, 8.724, 10.732], [2.404, 7.483, 9.726], [8.864, 7.868, 6.607], [10.448, 2.093, 12.164], [3.08, 8.529, 14.535], [5.533, 2.681, 6.944], [7.373, 4.471, 6.304], [2.384, 2.802, 9.16], [2.46, 6.225, 15.817], [9.272, 3.995, 10.564], [4.616, 4.811, 12.08], [10.433, 10.126, 8.835], [4.842, 10.336, 10.827], [8.706, 1.214, 10.041], [8.522, 8.324, 10.748], [3.404, 1.818, 9.958], [7.613, 7.575, 9.61], [9.747, 3.645, 5.655], [7.304, 3.575, 8.748], [9.928, 2.061, 6.035], [4.941, 8.183, 12.223], [0.724, 8.288, 15.774], [4.35, 5.27, 9.064], [6.373, 3.944, 7.455], [3.201, 8.71, 10.394], [0.784, 9.171, 7.823], [3.167, 4.187, 8.945], [1.66, 5.946, 12.279], [0.742, 4.602, 12.219], [6.188, 0.344, 5.925], [8.029, 0.079, 7.771], [1.421, 7.861, 8.508], [0.108, 3.419, 11.268], [2.064, 2.247, 7.696], [4.922, 0.519, 8.278], [7.45, 1.343, 11.105], [10.311, 8.581, 6.686], [8.949, 4.845, 6.437], [3.718, 6.763, 9.143], [1.523, 6.705, 10.849], [7.83, 8.129, 13.332], [8.471, 4.597, 9.302], [4.818, 1.056, 9.798], [1.906, 10.106, 7.14], [2.13, 1.106, 6.563], [10.331, 0.873, 13.226], [5.07, 1.144, 6.778], [5.334, 5.141, 7.795], [8.44, 1.765, 15.596], [9.645, 1.491, 14.568], [6.144, 1.834, 10.248], [7.759, 5.968, 9.813], [7.746, 10.481, 6.165], [3.649, 1.097, 5.979], [9.071, 6.394, 5.932], [5.02, 5.041, 10.519], [7.59, 2.304, 12.362], [9.815, 1.931, 7.664], [0.899, 1.515, 5.564], [5.844, 5.413, 12.987], [9.45, 4.824, 7.994], [9.256, 0.728, 8.603], [8.181, 7.773, 8.092], [7.981, 8.925, 5.725], [3.227, 5.62, 12.514], [7.217, 10.326, 11.74], [8.751, 1.072, 5.448], [1.914, 7.49, 14.96], [6.057, 8.117, 9.795], [1.091, 3.033, 10.053], [7.199, 8.741, 18.649], [7.132, 9.082, 24.123], [7.107, 10.201, 17.059], [8.882, 6.498, 23.024], [5.379, 1.246, 23.022], [7.098, 4.824, 20.403], [5.38, 6.495, 23.025], [8.751, 6.273, 20.77], [7.097, 9.94, 20.497], [1.799, 0.991, 20.817], [3.838, 0.738, 16.666], [7.848, 3.281, 15.574], [1.878, 10.376, 24.492], [7.019, 6.334, 15.793], [0.135, 5.089, 22.545], [2.064, 6.154, 20.872], [0.131, 9.084, 24.124], [1.88, 6.496, 23.029], [0.127, 10.338, 22.54], [2.357, 3.553, 19.866], [3.709, 0.974, 18.915], [3.628, 10.333, 22.538], [0.131, 3.832, 24.126], [7.131, 2.359, 22.734], [1.878, 2.682, 24.549], [5.312, 3.66, 20.431], [0.068, 9.817, 17.13], [2.034, 8.967, 20.285], [8.853, 8.898, 20.656], [8.882, 7.933, 24.551], [5.387, 1.952, 17.159], [5.38, 10.374, 24.494], [5.518, 2.097, 19.203], [0.131, 7.614, 22.734], [8.804, 0.95, 20.865], [8.825, 3.66, 20.556], [8.878, 10.375, 24.498], [3.533, 10.178, 20.524], [8.882, 1.246, 23.023], [3.631, 9.082, 24.122], [0.226, 9.845, 20.459], [1.88, 7.936, 24.552], [5.478, 0.964, 20.911], [8.688, 9.033, 16.468], [7.132, 10.332, 22.538], [3.63, 7.608, 22.736], [5.391, 6.224, 20.896], [5.192, 9.024, 20.301], [10.403, 8.627, 18.671], [8.892, 2.147, 19.222], [0.13, 2.366, 22.731], [1.739, 2.004, 18.78], [2.668, 2.661, 17.025], [7.131, 7.609, 22.735], [8.877, 5.124, 24.495], [3.692, 5.019, 20.386], [9.595, 6.237, 17.762], [0.062, 0.625, 18.898], [5.38, 2.682, 24.548], [3.626, 5.081, 22.542], [8.681, 7.414, 19.092], [7.034, 6.066, 18.779], [7.128, 5.083, 22.54], [3.629, 2.359, 22.734], [5.378, 5.124, 24.498], [3.629, 3.831, 24.125], [8.882, 2.683, 24.551], [1.878, 1.248, 23.02], [7.114, 0.735, 18.889], [5.381, 7.933, 24.549], [7.13, 3.83, 24.123], [1.88, 5.125, 24.505], [5.857, 7.292, 13.954], [4.041, 0.916, 14.675], [5.917, 2.527, 13.904], [8.933, 1.165, 17.057], [9.22, 6.847, 15.626], [6.343, 4.535, 16.859], [7.186, 0.747, 15.272], [0.271, 4.949, 20.071], [4.157, 5.481, 18.491], [5.169, 9.657, 16.942], [5.104, 7.477, 18.562], [1.28, 0.418, 13.746], [1.161, 6.833, 13.583], [2.687, 4.081, 15.394], [1.91, 0.139, 17.101], [0.055, 3.114, 18.572], [3.136, 10.184, 13.193], [7.192, 3.294, 18.762], [4.364, 3.281, 12.456], [4.714, 4.173, 15.357]]}, "structure_after_r2SCAN": {"cell_angstrom": [10.5, 10.5, 30.0], "elements": "Si O Si Si Si O O O O Si O O Si O O O O O Si O O Si O O Si Si O Si O Si O O O O Si O O Si O Si O O O Si Si O Si Si Si O Si O O O Si O O O O O O O O Si O O O O O Si O O O Hf Hf Hf Hf Hf Hf O Hf O Hf O O O O O Hf Hf O O O O Hf O O O Hf O O O O O Hf O O O O Hf Hf Hf Hf O O O O O O O O Hf O Hf O O O Hf O O O O Hf O O O O Hf O Hf O O Hf O Bi O La O La Bi O La O O La O O Bi O O Bi O O O", "tags": "11110110001110111110001100100110001001000111100100111100011001000011011112122121111121212221122221111212121121221211221111211221112211222222122211111111111111111111", "positions_angstrom": [[8.306, 9.223, 12.075], [9.692, 9.963, 12.535], [4.88, 8.691, 10.542], [2.428, 7.533, 9.721], [8.864, 7.868, 6.607], [10.464, 2.131, 12.204], [3.331, 8.781, 14.228], [5.533, 2.681, 6.944], [7.373, 4.471, 6.304], [2.384, 2.802, 9.16], [3.446, 6.778, 15.782], [9.323, 3.979, 10.531], [4.763, 4.692, 12.018], [10.433, 10.126, 8.835], [5.017, 10.298, 10.715], [8.74, 1.246, 10.026], [8.478, 8.362, 10.698], [3.433, 1.806, 9.946], [7.606, 7.555, 9.574], [9.747, 3.645, 5.655], [7.304, 3.575, 8.748], [9.928, 2.061, 6.035], [5.015, 8.015, 11.966], [1.128, 8.186, 15.701], [4.35, 5.27, 9.064], [6.373, 3.944, 7.455], [3.237, 8.838, 10.217], [0.784, 9.171, 7.823], [3.167, 4.187, 8.945], [1.854, 5.889, 12.278], [0.759, 4.673, 12.186], [6.188, 0.344, 5.925], [8.029, 0.079, 7.771], [1.421, 7.861, 8.508], [0.133, 3.435, 11.293], [2.064, 2.247, 7.696], [4.922, 0.519, 8.278], [7.488, 1.412, 11.079], [10.311, 8.581, 6.686], [8.949, 4.845, 6.437], [3.718, 6.763, 9.143], [1.636, 6.809, 10.944], [7.841, 8.202, 13.263], [8.478, 4.591, 9.304], [4.872, 1.082, 9.776], [1.906, 10.106, 7.14], [2.13, 1.106, 6.563], [10.55, 0.76, 13.083], [5.07, 1.144, 6.778], [5.334, 5.141, 7.795], [8.746, 1.633, 15.36], [10.136, 1.156, 14.638], [6.178, 1.886, 10.224], [7.797, 5.963, 9.839], [7.746, 10.481, 6.165], [3.649, 1.097, 5.979], [9.071, 6.394, 5.932], [5.102, 4.986, 10.453], [7.674, 2.411, 12.283], [9.815, 1.931, 7.664], [0.899, 1.515, 5.564], [5.958, 5.33, 12.946], [9.45, 4.824, 7.994], [9.256, 0.728, 8.603], [8.181, 7.773, 8.092], [7.981, 8.925, 5.725], [3.386, 5.492, 12.413], [7.27, 10.421, 11.756], [8.751, 1.072, 5.448], [2.404, 7.629, 14.85], [6.067, 8.118, 9.575], [1.167, 3.033, 10.134], [7.481, 8.5, 18.26], [7.417, 8.661, 23.972], [7.304, 10.226, 16.884], [9.167, 6.076, 22.873], [5.664, 0.825, 22.87], [7.312, 4.492, 20.248], [5.664, 6.074, 22.874], [9.019, 5.907, 20.425], [7.263, 9.497, 20.315], [2.077, 0.622, 20.67], [4.124, 0.485, 16.537], [8.361, 3.204, 14.981], [2.163, 9.956, 24.341], [7.282, 6.524, 15.419], [0.42, 4.668, 22.394], [2.292, 5.82, 20.789], [0.416, 8.663, 23.973], [2.164, 6.075, 22.877], [0.412, 9.917, 22.389], [2.635, 3.19, 19.898], [4.046, 0.469, 18.821], [3.913, 9.912, 22.386], [0.416, 3.411, 23.975], [7.416, 1.938, 22.583], [2.163, 2.261, 24.398], [5.475, 3.358, 20.195], [0.436, 9.495, 17.086], [2.197, 8.622, 20.199], [9.019, 8.492, 20.391], [9.167, 7.512, 24.4], [5.904, 1.344, 17.059], [5.664, 9.953, 24.343], [5.781, 1.733, 19.088], [0.416, 7.194, 22.582], [9.216, 0.537, 20.748], [9.045, 3.296, 20.484], [9.163, 9.954, 24.347], [3.763, 9.72, 20.392], [9.166, 0.826, 22.872], [3.916, 8.661, 23.971], [0.343, 9.448, 20.33], [2.165, 7.515, 24.401], [5.763, 0.566, 20.784], [9.118, 9.24, 16.225], [7.417, 9.911, 22.387], [3.914, 7.187, 22.585], [5.642, 5.829, 20.723], [5.412, 8.608, 19.915], [10.716, 8.124, 18.505], [9.167, 1.837, 19.155], [0.415, 1.945, 22.58], [2.081, 1.608, 18.839], [3.397, 2.384, 17.39], [7.416, 7.188, 22.584], [9.162, 4.703, 24.344], [3.904, 4.74, 20.225], [9.373, 6.133, 16.963], [0.251, 0.23, 18.74], [5.665, 2.261, 24.397], [3.912, 4.66, 22.391], [8.867, 7.093, 18.715], [7.149, 5.814, 18.621], [7.413, 4.662, 22.389], [3.914, 1.938, 22.583], [5.663, 4.702, 24.347], [3.914, 3.41, 23.974], [9.167, 2.262, 24.4], [2.162, 0.827, 22.869], [7.444, 0.423, 18.879], [5.666, 7.512, 24.397], [7.416, 3.409, 23.972], [2.165, 4.704, 24.354], [5.779, 7.232, 13.88], [4.29, 0.963, 14.628], [6.101, 2.562, 13.949], [8.846, 1.391, 17.0], [9.422, 7.294, 14.906], [7.62, 4.559, 16.56], [7.525, 0.61, 14.936], [0.531, 4.552, 20.058], [3.849, 5.371, 18.239], [5.468, 9.343, 16.599], [5.273, 7.207, 18.009], [1.542, 0.233, 13.304], [1.521, 6.736, 13.669], [3.495, 4.453, 16.469], [2.179, 0.001, 16.978], [0.4, 2.748, 18.553], [3.506, 10.42, 12.921], [7.422, 3.008, 18.69], [4.577, 3.159, 12.413], [5.435, 4.214, 15.755]]}, "run_times": ["melt and quench of 2 cells with the learned potential PET-MAD, 64 runs (164 atoms): 2,328 to 7,603 s each on 4 vCPUs (AMD EPYC, Intel Xeon).", "r²SCAN relaxation, 128 runs (164 atoms): 131 to 1,027 s each on 16 vCPUs (AMD EPYC, Intel Xeon).", "HSE06 single point, 4 runs (164 atoms): 417 to 1,067 s each on 16 vCPUs (AMD EPYC, Intel Xeon)."]}